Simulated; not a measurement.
{"formula": "LaRhPdAs2", "space_group": "P4/nmm", "property": "optical response and colour of a metal", "method": {"name": "r²SCAN", "program": "dft", "known_error": "In our tests on 21 metals, its reflectance near 633 nm missed the measured one by 4 percentage points in the median, but by 19 to 28 in copper, TiN and AuAl₂, and in an earlier test by 38 in VN."}, "notes": ["The spectrum is that of independent particles, without local fields or spin–orbit coupling. The free electrons' damping isn't calculated, but taken as 0.1 eV. The transitions between bands are smeared by 0.1 eV, and their lifetimes, which would smooth peaks and dips, are left out.", "A reflectance is a flat surface's at normal incidence, and the colour is that of its mirror reflection in daylight. They and ε are means over polarisations. The film is free-standing and has that mean ε, and the sunlight is AM1.5G. The sphere is far smaller than the wavelength, and a value for a range is a mean over photon energy. The dip is the lowest clear local minimum from 390 to 750 nm, and its place is only rough.", "r²SCAN misplaces the f levels of La, so the transitions from or to them are unreliable.", "The lowest plasmon is taken as the first energy at which ε₁ rises through zero with an ε₂ under 2, or under 5 if that zero is sharp. The strongest peak of energy loss can lie far higher. Over 8 eV ε₁ often grazes zero, so the plasmon can be many eV wide, and another zero could have counted. Its energy hasn't been tested against measurement."], "values": {"unscreened_plasma_energy_of_free_electrons_eV": 4.09, "least_unscreened_plasma_energy_over_polarisations_eV": 2.71, "polarisation_of_plasmon_and_onset": "across c", "lowest_plasmon_eV": 15.73, "interband_onset_eV": null, "reflectance_percent": {"450 nm": 41, "550 nm": 35, "633 nm": 42, "650 nm": 44}, "permittivity_at_633_nm": {"ε1": -0.42, "ε2": 9.9}, "dip_in_reflectance": {"wavelength_nm": 550, "reflectance_percent": 35}, "interband_ε2": {"0.5 eV": 52, "0.75 eV": 29, "1 eV": 24, "1.25 eV": 22, "1.5 eV": 18, "2 eV": 9.3, "3 eV": 11, "5 eV": 8.2}, "plasmonic_quality_−ε1/ε2_at_633_nm": 0.04, "colour_CIELAB": {"L*": 67, "a*": 5, "b*": -4, "C*": 6}, "sunlight_absorbed_by_an_opaque_piece_percent": 47, "daylight_through_a_10_nm_film_percent": 43, "width_of_hyperbolic_range_eV": 0.0, "absorption_of_a_small_sphere_in_water_um2_per_um3": {"400 to 700 nm": 18, "700 to 1350 nm": 8.0}, "mean_interband_ε2_from_800_to_2500_nm": 26}, "structure": {"origin_choice": 2, "cell": {"a": 4.401, "c": 9.869}, "sites": [["La", "2c", 0.25, 0.25, 0.2525], ["Rh", "2c", 0.25, 0.25, 0.6113], ["Pd", "2a", 0.75, 0.25, 0], ["As", "2b", 0.75, 0.25, 0.5], ["As", "2c", 0.25, 0.25, 0.8594]], "relaxed_in": "r²SCAN", "starting_structure": "a calculated one from the Open Quantum Materials Database"}, "ground_state": {"method": "r²SCAN", "program": "dft", "energy_above_hull_meV_per_atom": 0, "magnetic_order": "none"}, "notes_on_the_results": {"notes": ["The free electrons' plasma energy is 4.09 eV (4.6 across c and 2.7 along c). The plasmon is given for light polarised across c, where the crystal conducts best. That polarisation's ε₁ first rises through zero at 1.91 eV, but with an ε₂ of 8.2 that is too damped to count as a plasmon. The lowest zero that is sharp, or has little loss, is the plasmon at 15.73 eV.", "Up to 8 eV, the mean ε₂ of the transitions between bands has a local peak of 12 at 2.6 eV. For light polarised across c, the ε₂ of the transitions between bands is already over 1 at 0.3 eV, the lowest energy that is looked at, so no onset is given. A clear window, in which it stays under 1 just above the plasmon, is looked for only where the plasmon lies under 5 eV.", "At 633 nm, by axis, ε is 0.82 + 7.9i across c and −2.9 + 14i along c. Depending on the polarisation, it reflects 36% across c and 52% along c, a contrast of 16 points.", "Between 0.5 and 5 eV, a small sphere of it in water absorbs with its most prominent peak at 1.92 eV, where its cross-section for each volume is 19 μm² per μm³ and ε is 0.18 + 8.2i for the polarisation that absorbs most. By 5 eV that cross-section has risen further, to 50. The sphere's plasmon needs ε₁ near −3.5 and a small ε₂.", "From 6.16 eV to 7.43 eV, ε₁ is negative for one polarisation and positive for another, and that is the widest of several such stretches. But to count as hyperbolic it has to be larger in size than ε₂ in both, and no such range is 0.05 eV wide. Within that stretch it comes nearest at 7.35 eV, where ε is −0.60 + 7.6i across c and 0.64 + 7.8i along c."]}, "run_times": {"this_property": ["r²SCAN single point with independent-particle optics (10 atoms, 294 k-points, 147-point k-mesh for the optics, 178 bands, k·p interpolation between the k-points): 84 s on 4 vCPUs (AMD EPYC)."]}}